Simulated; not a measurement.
{"formula": "Sr2ScNpO6", "space_group": "P2_1/c", "property": "orbital make-up of the electronic states", "method": {"name": "r²SCAN+U (U = 1 eV on Np), with Löwdin's projections of the states", "program": "dft", "known_error": "We haven't tested it with a U on an f shell, and without a U another choice of orbitals often changes a share by 10 to 60% of itself, and typically moves a centre by 0.1 eV, or by 0.3 for an early metal's d and 0.7 for a metal's p."}, "notes": ["The DFT code projects the states on free atoms' orbitals, made orthogonal by Löwdin's method, and our own script averages over energy, so counts and shares are approximate.", "A shell's centre is the mean energy of the middle 80% of its filled states, over all its element's atoms, and its marks are the means around their 10% and 90% points. Its count includes its share of the bonds, so a formally empty shell has one too.", "What a shell has below the lowest energy that is counted, as in the 2s bands of N, O and F, is left out, so its count can be short.", "Energies are from the valence-band top, and states are counted down to −12 eV. A shell may have gaps between its marks, so its centre is a mean and needn't be a level. Weight in a distant band can pull a mark far out, and the centre too.", "The U lowers the filled states of the shell that it acts on and raises the empty ones, so these figures depend on its size.", "In reality the 5f states of Np are much changed by spin–orbit coupling and by correlation, which are left out, so their figures are only a rough guide.", "The shares of the highest filled and the lowest empty state are means over any states that are degenerate with them. Those within 0.3 eV can differ, since a flatter band nearby can outweigh that state.", "The rest of the states lies in shells that aren't named, such as most elements' outer s, or in no orbital, as between the atoms. Most metals' empty p shells aren't projected on, so their neighbours' counts and shares take in part of that weight.", "The empty d shell of Sr is projected on for the shares, and not for the counts.", "The d shells of Sr, Sc and Np are wide enough to take in part of the neighbours' states, so their weight in the filled states can be too high.", "The remaining notes are on the crystal's structure and ground state.", "The ground state's moments on neptunium are the spins alone, without the orbital moments that spin–orbit coupling brings. The real moments on neptunium, and their order, may be quite different, or they may vanish.", "With spin–orbit coupling a gap in r²SCAN+U is usually too narrow, so it needn't be nearer the real one than the gap without.", "r²SCAN+U can choose the wrong magnetic order, or give one to a crystal that really has none."], "caution": "The crystal's structure or ground state is in some doubt; see the notes after the results.", "values": {"filled_shells": {"Sc 3d": {"electrons_per_atom": 1.2, "centre_eV": -3.67, "lower_mark_eV": -4.6, "upper_mark_eV": -2.4}, "Np 6d": {"electrons_per_atom": 1.7, "centre_eV": -4.13, "lower_mark_eV": -4.8, "upper_mark_eV": -3.1}, "Np 5f": {"electrons_per_atom": 3.6, "centre_eV": -1.84, "lower_mark_eV": -3.6, "upper_mark_eV": -0.1}, "O 2p": {"electrons_per_atom": 4.9, "centre_eV": -3.11, "lower_mark_eV": -4.5, "upper_mark_eV": -1.9}}, "shares_within_0.3_eV_of_the_valence_band_top_percent": {"Np 5f": 75, "O 2p": 21, "Sr 4d": 2, "Sc 3d": 1, "the rest": 1}, "shares_within_0.3_eV_of_the_conduction_band_bottom_percent": {"Np 5f": 82, "O 2p": 12, "Sc 3d": 3, "Sr 4d": 1, "the rest": 2}, "shares_of_the_highest_filled_state_percent": {"Np 5f": 69, "O 2p": 28, "Sr 4d": 1, "the rest": 1}, "shares_of_the_lowest_empty_state_percent": {"Np 5f": 81, "O 2p": 9, "Sc 3d": 7, "Sr 4d": 2, "the rest": 1}}, "structure": {"cell": {"a": 5.855, "b": 5.887, "c": 10.144, "beta": 125.41}, "sites": [["Sr", "4e", 0.2421, 0.0356, 0.7493], ["Sc", "2a", 0, 0, 0], ["Np", "2d", 0.5, 0, 0.5], ["O", "4e", 0.1666, 0.2109, 0.4585], ["O", "4e", 0.2427, 0.7103, 0.4564], ["O", "4e", 0.3315, 0.0231, 0.2486]], "relaxed_in": "r²SCAN+U (U = 1 eV on Np)", "starting_structure": "a calculated one from the Alexandria database"}, "ground_state": {"method": "r²SCAN+U", "program": "dft", "energy_above_hull_meV_per_atom": 0, "magnetic_order": "antiferromagnetic"}, "notes_on_the_results": {"notes": ["The remaining notes are on the crystal's structure and ground state.", "The electrons with a U may settle in several states, and this is the lowest that a search found in this cell.", "The ground state's band edges weren't searched for again with spin–orbit coupling, so its gap with that may be too wide."]}, "run_times": {"this_property": ["r²SCAN+U single point with density of states, 2 runs (40 atoms, 45 k-points, 360-point k-mesh for the density of states, spin-polarised): 7.5 to 8.2 min each on 16 vCPUs (Intel Xeon).", "Of these, the runs added for the analysis of the shells (methods run: r²SCAN+U) used 2.0 vCPU-hours.", "Of these, the runs added for the analysis of the band edges (methods run: r²SCAN+U) used 2.2 vCPU-hours.", "A calculation may also rest on runs that weren't added for it."]}}